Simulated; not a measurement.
{"formula": "Tl2ZrBr6", "space_group": "R-3", "property": "refractive index and optical absorption", "method": {"name": "r²SCAN+rVV10 by independent particles, moved to HSE06's gap, without excitons, local fields, phonons or spin–orbit coupling", "program": "dft", "known_error": "In our tests on 54 crystals with direct gaps over 1.2 eV, it missed the refractive index measured below the gap by 3% on average, while Abbe numbers were about a quarter too high, and absorption near the edge was often only half the measured."}, "notes": ["If p, d or f levels of Tl form a band edge, spin–orbit coupling mixes them, which can brighten a weak or forbidden transition, though not one that parity forbids.", "The onsets share the error of HSE06's gap. In our tests on 150 semiconductors to which it gave 1 to 4 eV, HSE06 missed the measured gap by 0.3 eV on average, and was up to about 1 eV too narrow in ionic ones.", "In our tests on five halides of Tl or Pb, HSE06's gap with the coupling was 0.4 to 1.0 eV narrower than the measured one.", "Coordinates of k are in the reciprocal axes of the conventional cell.", "The remaining notes are on the crystal's structure and ground state.", "The gap of a halide in r²SCAN+rVV10 is typically 25 to 35% too narrow, by our tests."], "caution": "Some of these results are doubtful; see the notes after them.", "values": {"refractive_index_at_long_wavelengths": 2.15, "electronic_permittivity": 4.62, "refractive_index_at_589_nm": 2.25, "refractive_index_at_589_nm_by_polarisation": {"across c": 2.27, "along c": 2.23}, "birefringence_at_long_wavelengths": 0.031, "birefringence_at_589_nm": 0.036, "abbe_number": 15, "onset_of_direct_absorption_at_1_per_μm_eV": 3.63, "onset_above_band_gap_eV": 0.07, "onset_of_direct_absorption_at_10_per_μm_eV": 3.93, "direct_absorption_at_589_nm_per_μm": 0, "efficiency_of_an_ideal_solar_cell_0.5_μm_thick_by_direct_absorption_percent": 0.8}, "structure": {"cell": {"a": 7.468, "c": 17.737}, "sites": [["Tl", "6c", 0, 0, 0.258], ["Zr", "3a", 0, 0, 0], ["Br", "18f", 0.0058, 0.4484, 0.751]], "relaxed_in": "r²SCAN+rVV10", "starting_structure": "a calculated one, made by putting other elements into a structure from the Materials Project or the Crystallography Open Database and relaxing it with the learned potential PET-OMat"}, "ground_state": {"method": "r²SCAN+rVV10", "program": "dft", "energy_above_hull_meV_per_atom": 5, "magnetic_order": "none"}, "notes_on_the_results": {"notes": ["Every transition is moved up by 0.69 eV, which makes the least direct gap 3.61 eV, as in HSE06. The band gap in HSE06 is 3.56 eV, and without phonons nothing is absorbed between the two.", "The transition across r²SCAN+rVV10's least direct gap, at a point near k = (0, 0.17, 0.33), is forbidden or nearly so: its Kane energy 2|p|²/m is under 0.01 eV. The first transition at that point whose mean Kane energy is 1 eV or more lies 0.39 eV higher.", "The polarisations' onsets lie close together: their spread, from where one reaches 1 per μm to where all do, is 0.03 eV.", "Up to 11 eV, the mean ε₂, smoothed by 0.1 eV, has peaks of 6.4 at 4.3 eV, 8.5 at 6.8 eV and 3.9 at 10.5 eV.", "Spin–orbit coupling, which is left out, narrows the least direct gap by 0.07 eV, and may move the onsets by as much.", "The remaining notes are on the crystal's structure and ground state.", "The crystal's relaxation moved far from the starting structure.", "The crystal's strongest bonds, judged by their lengths, formed layers before its relaxation, and now form a three-dimensional network.", "The crystal lies 5 meV per atom above another structure of this formula, one from Alexandria in space group P2_1/c."]}, "run_times": {"this_property": ["HSE06 single point with band energies (9 atoms, 50 k-points, bands at 4 k-points): 16 s on 16 vCPUs (Intel Xeon).", "r²SCAN+rVV10 single point with independent-particle optics (9 atoms, 4×4×4 k-mesh, 95 bands, k·p interpolation between the k-points): 28 s on 4 vCPUs (AMD EPYC).", "r²SCAN+rVV10 single point with independent-particle optics (9 atoms, 4×4×4 k-mesh, 1 k-point for the optics, 26 empty bands): 13 s on 4 vCPUs (AMD EPYC).", "Together these used 7.0 vCPU-minutes."]}}